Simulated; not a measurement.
{"formula": "Rb4CuCo2O7", "space_group": "P-1", "property": "effective masses", "method": {"name": "r²SCAN+U without spin–orbit coupling or phonons, as the bare bands' conductivity masses, averaged over each edge's carriers at 300 K", "program": "The DFT code and BoltzTraP2 26.3.1"}, "notes": ["A carrier's mass is the harmonic mean over directions.", "The distance to the next band is the least at one k-point, among the states within 0.1 eV of the edge.", "The moments are held in their order, which a real crystal may have lost at 300 K. Another order, even of nearly the same energy, can halve or double a heavy mass.", "Values are capped at 50 mₑ. A heavier mass is only rough, and the interpolation's noise can make it far too light.", "These masses can depend strongly on the U, and with the same U two codes differed by a quarter in one of our tests. Real carriers in such a crystal may hop as small polarons, which are left out.", "The remaining notes are on the crystal's structure and ground state.", "r²SCAN binds monovalent Cu in oxides too weakly against divalent Cu and the metal, by about 0.1 eV for each Cu atom in our test against measurement. So it makes Cu₂O unstable against CuO and Cu, though the real one is stable.", "r²SCAN+U can choose the wrong magnetic order, or give one to a crystal that really has none."], "caution": "Some of these results are doubtful; see the notes after them.", "structure": {"cell": {"a": 6.344, "b": 7.241, "c": 7.241, "alpha": 115.38, "beta": 98.6, "gamma": 106.77}, "sites": [["Rb", "2i", 0.194, 0.4242, 0.7773], ["Rb", "2i", 0.453, 0.9427, 0.7203], ["Cu", "1a", 0, 0, 0], ["Co", "2i", 0.2677, 0.4197, 0.2667], ["O", "1h", 0.5, 0.5, 0.5], ["O", "2i", 0.012, 0.752, 0.7483], ["O", "2i", 0.2789, 0.6571, 0.2545], ["O", "2i", 0.2961, 0.2105, 0.0301]], "relaxed_in": "r²SCAN+U (U = 2.3 eV on Co)", "starting_structure": "a calculated one from the Open Quantum Materials Database"}, "values": {"electron_mass_mₑ": 39, "electron_masses_by_direction_mₑ": {"along [01−1]": 20, "at 2° from [011]": 41, "normal to the bc plane": "over 50"}, "electron_density_of_states_mass_mₑ": 17, "effective_density_of_conduction_states_at_300_K_per_cm3": 1.8e+21, "distance_to_the_next_conduction_band_of_its_spin_eV": 0.0, "hole_mass_mₑ": 11, "hole_masses_by_direction_mₑ": {"at 2° from [011]": 3.9, "at 2° from [01−1]": "over 50", "normal to the bc plane": "over 50"}, "hole_density_of_states_mass_mₑ": 11, "effective_density_of_valence_states_at_300_K_per_cm3": 9.1e+20, "distance_to_the_next_valence_band_of_its_spin_eV": 0.48}, "ground_state": {"method": "r²SCAN+U", "program": "dft", "energy_above_hull_meV_per_atom": 66, "magnetic_order": "antiferromagnetic", "kind_of_order_is_decided_in_this_method": false}, "notes_on_the_results": {"notes": ["Electrons: 20.0 mₑ along [01−1], 40.6 at 2° from [011] and 430 normal to the bc plane, with a harmonic mean of 39.1. Their density-of-states mass, with all bands and valleys, is 17.1 mₑ. At the edge's own wavevector, the next band of its spin lies 0.04 eV higher. Among the states within 0.1 eV of the edge, that vertical distance falls to zero.", "Holes: 3.85 mₑ at 2° from [011], 86 at 2° from [01−1] and 2100 normal to the bc plane, with a harmonic mean of 11.0. Their density-of-states mass, with all bands and valleys, is 11.0 mₑ. At the edge's own wavevector, the next band of its spin lies 0.59 eV lower. Among the states within 0.1 eV of the edge, that vertical distance falls to about 0.48 eV.", "The gap of these bands, 1.20 eV, is well under HSE06's, 2.82, but HSE06 can overstate the gaps of such compounds, so either may be the nearer.", "The magnetic cell is twice as large as the crystal's primitive cell. That folds the bands, so the next band can be the same one, brought from another wavevector.", "The remaining notes are on the crystal's structure and ground state.", "Started from a learned potential's guess instead, DFT relaxes the crystal into another form, with space group P-1 and 19.70 Å³ per atom, which is 15 meV per atom lower, and which the energy above the hull doesn't count.", "The crystal has moments on Cu, which has no U, and in our tests on such compounds the gap in r²SCAN+U was typically a third of HSE06's."], "on_the_method": {"known_error": "We have no test on magnets or on bands as narrow as its electrons' and holes', whose masses depend strongly on the functional and the U, and whose real carriers often hop as small polarons."}}, "run_times": {"this_property": ["r²SCAN+U single point with band energies, 4 runs (28 atoms, 90 k-points, spin-polarised): from 55 s (bands at 56 k-points) to 4.0 min (bands at 320 k-points) on 16 vCPUs, summing to 8.7 min.", "BoltzTraP2, band interpolation and Boltzmann transport (28 atoms, 10 bands, 195 irreducible k-points): 4 s on 4 vCPUs (AMD EPYC).", "Together these used 2.3 vCPU-hours."]}}